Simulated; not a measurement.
{"formula": "Mg2Be3(PO4)3(OH)·6H2O", "space_group": "P6_3", "property": "refractive index and optical absorption", "method": {"name": "r²SCAN by independent particles, moved to HSE06's gap, without excitons, local fields, phonons or spin–orbit coupling", "program": "dft", "known_error": "In our tests on 54 crystals with direct gaps over 1.2 eV, it missed the refractive index measured below the gap by 3% on average, while Abbe numbers were about a quarter too high, and absorption near the edge was often only half the measured."}, "notes": ["The onsets share the error of HSE06's gap. In our tests on 19 crystals other than halides to which it gave over 6 eV, HSE06 missed the measured gap, mostly an edge of absorption, by 0.65 eV on average, and was usually too narrow.", "The remaining notes are on the crystal's structure and ground state.", "The gap in r²SCAN is typically 20 to 30% too narrow, by our tests."], "structure": {"cell": {"a": 9.918, "c": 8.091}, "sites": [["Mg", "2b", "1/3", "2/3", 0.0008], ["Mg", "2b", "1/3", "2/3", 0.3543], ["Be", "6c", 0.0783, 0.1949, 0.8261], ["H", "2a", 0, 0, 0.5], ["H", "6c", 0.0708, 0.4647, 0.8861], ["H", "6c", 0.0789, 0.6233, 0.8307], ["H", "6c", 0.1182, 0.3973, 0.5125], ["H", "6c", 0.1603, 0.5366, 0.6291], ["P", "6c", 0.1255, 0.3146, 0.1494], ["O", "2a", 0, 0, 0.3802], ["O", "6c", 0.0044, 0.7395, 0.7815], ["O", "6c", 0.0115, 0.7997, 0.1653], ["O", "6c", 0.0559, 0.2896, 0.9741], ["O", "6c", 0.1401, 0.5703, 0.8447], ["O", "6c", 0.1642, 0.5097, 0.5135], ["O", "6c", 0.242, 0.4873, 0.1741]], "relaxed_in": "r²SCAN", "starting_structure": "a calculated one from the Materials Project"}, "values": {"refractive_index_at_long_wavelengths": 1.54, "electronic_permittivity": 2.37, "refractive_index_at_589_nm": 1.55, "birefringence_at_long_wavelengths": 0.005, "birefringence_at_589_nm": 0.005, "abbe_number": 92, "onset_of_direct_absorption_at_1_per_μm_eV": 8.33, "onset_above_band_gap_eV": 0.9, "onset_of_direct_absorption_at_10_per_μm_eV": 9.0, "direct_absorption_at_589_nm_per_μm": 0, "efficiency_of_an_ideal_solar_cell_0.5_μm_thick_by_direct_absorption_percent": 0.0}, "ground_state": {"method": "r²SCAN", "program": "dft", "energy_above_hull_meV_per_atom": 0, "magnetic_order": "none"}, "notes_on_the_results": {"notes": ["Every transition is moved up by 1.20 eV, which makes the least direct gap 7.43 eV, as in HSE06. That is also its band gap.", "The transition across r²SCAN's least direct gap, at Γ, is forbidden or nearly so: its Kane energy 2|p|²/m is under 0.01 eV. The first transition at that point whose mean Kane energy is 1 eV or more lies 1.12 eV higher.", "Direct absorption that is under 1 per μm, but can still matter in a thick piece, begins at the least direct gap of 7.43 eV.", "Some polarisation reaches 1 per μm at 8.20 eV, and at 8.45 eV all of them do, a spread of 0.25 eV. By axis, it is first reached at 8.45 eV across c and 8.20 eV along c.", "Up to 14 eV, the mean ε₂, smoothed by 0.1 eV, has a peak of 2.6 at 12.0 eV."]}, "run_times": {"this_property": ["HSE06 single point with band energies (80 atoms, 12 k-points, bands at 4 k-points): 93 s on 16 vCPUs (AMD EPYC).", "r²SCAN single point with independent-particle optics (80 atoms, 36 k-points, 356 bands, k·p interpolation between the k-points): 61 s on 16 vCPUs (AMD EPYC).", "r²SCAN single point with independent-particle optics (80 atoms, 36 k-points, 1 k-point for the optics, 132 empty bands): 46 s on 16 vCPUs (AMD EPYC).", "Together these used 53 vCPU-minutes."]}}